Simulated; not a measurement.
{"formula": "Pb2(Se2)(SeH)2", "space_group": "P1", "property": "refractive index and optical absorption", "method": {"name": "r²SCAN with spin–orbit coupling, by independent particles, with the shift that would give HSE06's gap without the coupling, and without excitons, local fields or phonons", "program": "dft", "known_error": "In our tests it missed 15 measured gaps of compounds of Tl, Pb or Bi by 0.4 eV on average, mostly too low, and eight refractive indices were 4% too high."}, "notes": ["Each transition is smeared by 0.1 eV, which limits how well an onset is placed.", "Local fields, which are strong in a molecule or a molecular ion, would lower the index most along its bonds, and can halve the birefringence.", "The remaining notes are on the crystal's structure and ground state.", "Without spin–orbit coupling, the gap in r²SCAN+rVV10 of a compound of Pb, Bi or Po can be far wider than the real one, as it is in PbTe and Bi₂Te₃.", "With spin–orbit coupling a gap in r²SCAN+rVV10 is usually too narrow, so it needn't be nearer the real one than the gap without."], "caution": "The crystal's structure or ground state is in some doubt; see the notes after the results.", "values": {"refractive_index_at_long_wavelengths": 3.17, "electronic_permittivity": 10.1, "refractive_index_at_589_nm": 4.02, "refractive_index_at_589_nm_by_polarisation": {"at 34° from c": 3.54, "at 46° from b": 3.71, "at 45° from b": 4.72}, "birefringence_at_long_wavelengths": 0.494, "birefringence_at_589_nm": 1.173, "abbe_number": null, "onset_of_direct_absorption_at_1_per_μm_eV": 1.26, "onset_above_band_gap_eV": 0.2, "onset_of_direct_absorption_at_10_per_μm_eV": 1.92, "direct_absorption_at_589_nm_per_μm": 20, "efficiency_of_an_ideal_solar_cell_0.5_μm_thick_by_direct_absorption_percent": 27.3}, "structure": {"cell": {"a": 4.312, "b": 6.003, "c": 7.959, "alpha": 102.81, "beta": 90.21, "gamma": 97.36}, "sites": [["Pb", "1a", 0, 0, 0], ["Pb", "1a", 0.0949, 0.3487, 0.5817], ["H", "1a", 0.4679, 0.537, 1.0328], ["H", "1a", 0.4979, 0.9366, 0.331], ["Se", "1a", 0.1326, 0.4892, 0.9828], ["Se", "1a", 0.4888, 1.0442, 0.7389], ["Se", "1a", 0.5051, 0.1573, 0.2742], ["Se", "1a", 0.5987, 0.698, 0.5506]], "relaxed_in": "r²SCAN+rVV10", "starting_structure": "a calculated one from the Alexandria database"}, "ground_state": {"method": "r²SCAN+rVV10", "program": "dft", "energy_above_hull_meV_per_atom": 54, "magnetic_order": "none"}, "notes_on_the_results": {"notes": ["Every transition is moved up by 0.31 eV, which without the coupling would make the least direct gap 1.41 eV, as in HSE06. The coupling narrows r²SCAN's least direct gap by 0.30 eV, to 0.80 eV, which the shift makes 1.11 eV. It narrows r²SCAN's band gap by 0.32 eV, and the same change turns the 1.37 eV in HSE06 into 1.05 eV.", "Some polarisation reaches 1 per μm at 1.15 eV, and at 1.42 eV all of them do, a spread of 0.26 eV. The first polarisation lies at 17° from a and the last at 26° from b, 89° apart.", "Up to 8 eV, the mean ε₂, smoothed by 0.1 eV, has a peak of 12 at 3.6 eV.", "Light of 589 nm lies above the direct gap, so the index there is the real part of a complex one, which we haven't tested and which can change fast with the wavelength. The mean index doesn't rise from 656 nm to 486, where it is 4.01 and 3.63, so it has no Abbe number.", "Sunlight (AM1.5G) offers 45.5 mA/cm² above the band gap of 1.05 eV, of which a film 500 nm thick on a mirror, with no reflection at its front, absorbs 39.2 by direct transitions. With only the radiative loss of a perfect absorber with that gap, a film's efficiency would be 27.3%.", "Without the coupling, by the same functional and shift, absorption would reach 1 per μm at 1.49 eV, which is 0.12 eV above its band gap of 1.37 eV; the spread between polarisations would be 0.53 eV; at 589 nm the absorption would be 5.9 per μm and the index 3.64; a film's efficiency would be 28.5%.", "The remaining notes are on the crystal's structure and ground state.", "The crystal's relaxation moved far from the starting structure."]}, "run_times": {"this_property": ["r²SCAN single point, 2 runs (8 atoms): 6 s (60 k-points) and 14 s (192 k-points) on 4 vCPUs (AMD EPYC).", "r²SCAN single point with band energies (8 atoms, 60 k-points, bands at 174 k-points): 11 s on 16 vCPUs (Intel Xeon).", "r²SCAN single point with band energies, 3 runs (8 atoms, 60 k-points): from 17 s (bands at 15 k-points) to 23 s (bands at 37 k-points) on 4 vCPUs (Intel Xeon), summing to 59 s.", "HSE06 single point with band energies (8 atoms, 84 k-points, bands at 7 k-points): 19 s on 16 vCPUs (AMD EPYC).", "r²SCAN+SOC single point with band energies (8 atoms, 60 k-points, with a search for the band edges over many further k-points): 20 s on 16 vCPUs (Intel Xeon).", "r²SCAN+SOC single point with independent-particle optics (8 atoms, 144 k-points, 1,152-point k-mesh for the optics, 168 bands): 4.2 min on 16 vCPUs (AMD EPYC).", "r²SCAN single point with independent-particle optics (8 atoms, 144 k-points, 1,152-point k-mesh for the optics, 84 bands): 98 s on 16 vCPUs (Intel Xeon).", "r²SCAN single point with independent-particle optics (8 atoms, 96 k-points, 48-point k-mesh for the optics, 84 bands, k·p interpolation between the k-points): 60 s on 4 vCPUs (Intel Xeon).", "Together these used 1.9 vCPU-hours."]}}